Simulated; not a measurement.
{"formula": "K2WBr2Cl4", "space_group": "I4/m", "property": "electric field gradients and quadrupole couplings", "method": {"name": "r²SCAN+U+rVV10 (U = 3 eV on W)", "program": "dft", "known_error": "In our tests on 74 crystals, none a known magnet or with a U, 83 quadrupole couplings lay typically 10% from the measured ones, but small ones can be far off, and in four salts with nearly degenerate d orbitals Fe's Mössbauer splittings were mostly 1.6 to 3 times too large."}, "notes": ["The gradients are for atoms at rest. Vzz is the tensor's principal value of largest size. A coupling is the size of eQVzz/h, for the isotope's tabulated quadrupole moment Q (Stone, IAEA, INDC(NDS)-0833, 2021).", "Spin–orbit coupling is left out, which can move the gradients at and beside W. In our tests it moved some heavy elements' by next to nothing, and Bi's in Bi₂Se₃ by over half.", "We haven't compared a gradient at W with measurement, so the known error doesn't cover it.", "The gradients are those of the magnetic state, whose order, uneven filling of the orbitals or slight distortion can give a site a gradient or an asymmetry that the structure's symmetry forbids. Where it makes a site's atoms differ, the largest is given. An NQR line leaves out the hyperfine field of that order, which would split it.", "The remaining notes are on the crystal's structure and ground state.", "The magnetic orders were compared without spin–orbit coupling, which is strong on W, and can change which is lowest.", "r²SCAN+U+rVV10 can choose the wrong magnetic order, or give one to a crystal that really has none."], "caution": "The crystal's structure or ground state is in some doubt; see the notes after the results.", "structure": {"cell": {"a": 6.79, "c": 10.77}, "sites": [["K", "4d", 0, 0.5, 0.25], ["W", "2a", 0, 0, 0], ["Br", "4e", 0, 0, 0.2412], ["Cl", "8h", 0.184, 0.298, 0]], "relaxed_in": "r²SCAN+U+rVV10 (U = 3 eV on W)", "starting_structure": "a calculated one, made by putting other elements into a structure from the Materials Project or the Crystallography Open Database and relaxing it with the learned potential PET-OMat"}, "values": {"sites": {"K": {"Vzz_1e21_V_per_m2": -0.116, "asymmetry": 0.0, "isotope": "39K", "quadrupole_coupling_size_MHz": 0.169, "highest_NQR_line_MHz": 0.084}, "W": {"Vzz_1e21_V_per_m2": -17.3, "asymmetry": 0.0}, "Br": {"Vzz_1e21_V_per_m2": 25.3, "asymmetry": 0.0, "isotope": "79Br", "quadrupole_coupling_size_MHz": 189, "highest_NQR_line_MHz": 94.5}, "Cl": {"Vzz_1e21_V_per_m2": 11.3, "asymmetry": 0.34, "Vzz_axis": "at right angles to c (towards a neighbouring W)", "isotope": "35Cl", "quadrupole_coupling_size_MHz": 22.3, "highest_NQR_line_MHz": 11.4}}}, "ground_state": {"method": "r²SCAN+U+rVV10", "program": "dft", "energy_above_hull_meV_per_atom": 0, "magnetic_order": "antiferromagnetic"}, "notes_on_the_results": {"notes": ["By Löwdin's projections, Cl's p orbital along the axis of Vzz holds 1.69 electrons, and the two across it 1.89 each on average. These counts move charge from anions to cations, so they compare only between sites with like neighbours, and to about 0.03 electron. In our tests such counts followed large changes of a gradient, but not always those of about 10%.", "The remaining notes are on the crystal's structure and ground state.", "The electrons with a U may settle in several states, and this is the lowest that a search found in this cell.", "The gap in r²SCAN+U+rVV10 may be too narrow, but a U on Mo or W can also open a gap in a crystal that is really a metal."]}, "run_times": {"this_property": ["r²SCAN+U+rVV10 single point with electric field gradients (18 atoms, 100 k-points, spin-polarised): 35 s on 16 vCPUs (Intel Xeon).", "r²SCAN+U+rVV10 single point (18 atoms, 100 k-points, spin-polarised): 27 s on 16 vCPUs (Intel Xeon).", "Together these used 17 vCPU-minutes."]}}